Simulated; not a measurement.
{"formula": "TlNdMo2O8", "space_group": "P4/nnc", "property": "lattice thermal conductivity", "of": {"temperature_K": 600}, "method": {"name": "the phonons' Boltzmann equation with three-phonon, four-phonon and isotope scattering, and wave-like tunnelling between branches, on forces from r²SCAN", "program": "Our DFT code, phono3py 4.13 and FourPhonon 1.3, with our own scripts for the force constants", "known_error": "In our tests near 300 K, some in PBEsol, crystals that were too anharmonic for this method or had imaginary modes came out at 0.3 to 4 times the measured value."}, "notes": ["The crystal is taken as perfectly ordered, and any mixing of its elements on one kind of site, as in a solid solution, would usually lower the conductivity, and greatly if their masses differ widely.", "Wavevectors q are in the reciprocal axes of the conventional cell.", "The vibrations are calculated without spin–orbit coupling, which can shift them with such heavy atoms.", "Our tests of these vibrations against measurement had no crystal with a partly filled 4f shell in the core.", "The remaining notes are on the crystal's structure and ground state.", "Nd is calculated as trivalent, with its 4f electrons held in the core, so their moment and levels are left out. Its PAW file is pslibrary's, regenerated with an added f projector that was set by agreement with VASP.", "The gap in r²SCAN is usually too narrow, but the 4f levels that are left out, above all Pr's and Tb's, can really lie inside a wide gap, and make the real one narrower still.", "The ground state's values with spin–orbit coupling are our DFT code's without it, plus the changes that VASP finds in r²SCAN, since our DFT code can't add it with our PAW files that hold 4f electrons in the core."], "caution": "Some of these results are doubtful; see the notes after them.", "structure": {"origin_choice": 2, "cell": {"a": 6.291, "c": 9.58}, "sites": [["Tl", "2a", 0.25, 0.25, 0.25], ["Nd", "2b", 0.25, 0.25, 0.75], ["Mo", "4d", 0.25, 0.75, 0], ["O", "16k", 0.0569, 0.6341, 0.1107]], "relaxed_in": "r²SCAN", "starting_structure": "a calculated one from the Materials Project"}, "values": {"conductivity_W_per_m_K": null}, "ground_state": {"method": "r²SCAN", "program": "our DFT code", "energy_above_hull_meV_per_atom": 0, "magnetic_order_without_4f_moments": "none"}, "notes_on_the_results": {"notes": ["The conductivity isn't settled, since at 600 K the calculated widths of its phonons are on average 9.3% of their frequencies, and we trust this perturbation theory only up to 8%. Without four-phonon scattering, whose calculated rates are unsure once they are so high, the mean width would be 5.4%. The fitted force constants give no imaginary phonon.", "The solution itself came to 0.81 W/(m K), as a mean over directions. That and the figures below may be far off, and count as no values. In our tests, crystals that were too anharmonic mostly came out at 0.4 to 0.9 times their measured conductivities, but CuI at 4 times. The force constants were fitted to the forces in 58 randomly displaced supercells, with Born charges found by perturbation theory in our DFT code with r²SCAN.", "By direction, the solution came to 0.80 W/(m K) in the plane of a and b, and 0.85 along c.", "The heat capacity is 2.41 MJ/(m³ K). In displacements as large as classical thermal motion's, the cubic forces are 20% of the harmonic ones. The strongest bonds set that figure, which says little of a loosely held atom. Over all the modes, most of which carry little heat, the phonons' widths are on average 9.3% of their frequencies, and would be 5.4% without four-phonon scattering. Four-phonon collisions make 26% of the scattering of those that carry the heat.", "Half of the heat is carried by phonons below 93 cm⁻¹, and nine tenths below 348, in a spectrum that reaches 934 and whose widest gap runs from 397 to 784. Half is carried by free paths of over 1.1 nm, in modes that hold 4.7% of the heat capacity. Half is carried by phonons that are faster than 1.5 km/s, and half by those that live longer than 0.69 ps. These medians follow whichever modes still carry the heat, so more scattering can raise them.", "By frequency, in steps of 100 cm⁻¹ from zero, the shares of the heat are 54, 26, 4, 10, 0, 0, 0 and 1%, with 5% above 800. By branch, counted from the lowest at each wavevector, the first 6 carry 14, 9, 3, 0, 1 and 0%, and the other 66 together 72%.", "These are the 8 modes with the largest shares of the heat on this mesh of 245 wavevectors, each with its number of equivalent wavevectors, its frequency, speed and lifetime, and their joint share: branch 1 at q = (1/7, 0, 0), ×4, 15 cm⁻¹, 1.8 km/s, 25 ps, 7.9%; branch 2 at q = (1/7, 0, 0), ×4, 18 cm⁻¹, 2.3 km/s, 8.3 ps, 4.0%; branch 1 at q = (1/7, 1/7, 1/5), ×8, 23 cm⁻¹, 1.5 km/s, 5.3 ps, 1.6%; branch 3 at q = (0, 0, 1/5), ×2, 27 cm⁻¹, 3.3 km/s, 3.5 ps, 1.5%; branch 2 at q = (1/7, 0, 1/5), ×8, 22 cm⁻¹, 1.7 km/s, 3.3 ps, 1.5%; branch 1 at q = (1/7, 0, 1/5), ×8, 19 cm⁻¹, 1.5 km/s, 4.2 ps, 1.5%; branch 3 at q = (1/7, 0, 0), ×4, 26 cm⁻¹, 2.9 km/s, 1.7 ps, 1.3%; branch 1 at q = (1/7, 1/7, 0), ×4, 21 cm⁻¹, 1.7 km/s, 5.2 ps, 1.1%. The modes nearest Γ also stand for the longer waves that the mesh misses, so their shares, and those of the lowest frequencies, depend on the mesh. The four-phonon rates are sampled at random, so the lifetime and share of a mode that is scattered mostly that way can be far off.", "It would be 23% higher without four-phonon scattering, the same with one isotope of each element, and the same by relaxation times, which treat every collision as resisting the flow. Tunnelling between modes gives 55% of it, or 0.44 W/(m K), which is left out of the shares of the heat above. Our own correction for the longest sound waves, which phono3py's mesh samples poorly, gives 4% of the conductivity. In grains of 100 nm, whose walls scatter every phonon, it is 0.79 W/(m K), or 98% as much. That includes 0.44 W/(m K) of tunnelling, which was calculated again with the walls' scattering added to the modes' widths. Of the heat in those grains, tunnelling aside, half is carried below 97 cm⁻¹ and nine tenths below 352, and the lowest three branches carry 22%. With tunnelling, the conductivity within such a grain is 0.77 W/(m K) along a, 0.77 along b and 0.84 along c. Tunnelling isn't calculated again for the mean values without four-phonon scattering and with one isotope of each element, but is held at 0.44 W/(m K).", "By the fitted force constants, the lowest optical mode at Γ is 33 cm⁻¹, moving the atoms mostly perpendicular to c, with 99% of its kinetic energy on Tl; and the lowest mode of the waves that double the cell, at M, is 29 cm⁻¹, moving the atoms mostly along c, with 85% of its kinetic energy on Tl. Under 40 cm⁻¹ the fit can be off by tens of cm⁻¹, and can hide a weak instability. A mode can be low because its atoms are heavy, so these shares needn't show which atom is held most loosely.", "At 600 K its phonons are strongly damped. Heat then also shifts their frequencies, which is left out, and can change the value by a third or more. The 4f levels of Nd, which scatter phonons and hold heat in a real crystal, are left out.", "A separate calculation of its harmonic spectrum, by frozen waves, found no imaginary mode at its own wavevectors."]}, "run_times": {"this_property": ["Drawing of randomly displaced supercells: 2 s on 4 vCPUs (AMD EPYC).", "Our DFT code, r²SCAN single point, 62 runs: from 9 s (72 atoms, 4 k-points) to 41 s (120 atoms, 6 k-points) on 16 vCPUs (AMD EPYC), summing to 21 min.", "Our DFT code, r²SCAN DFPT permittivity and Born charges with their ground state (24 atoms, 36 k-points): 95 s on 16 vCPUs (AMD EPYC).", "phono3py and FourPhonon, phonon Boltzmann transport with three-phonon scattering and randomly sampled four-phonon processes, after a fit of force constants to given forces (24 atoms, 245 three-phonon q-points): 3.7 min on 16 vCPUs (Intel Xeon).", "Together these used 7.1 vCPU-hours."]}}